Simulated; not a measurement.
{"formula": "C8H20Br4N2Pb", "space_group": "P2_1/c", "property": "spin–orbit splittings at the band edges", "method": {"name": "r²SCAN with spin–orbit coupling", "program": "dft", "known_error": "In our tests on 11 semiconductors with no atom heavier than tellurium, r²SCAN's split-off energies were typically 5% under the measured ones (in Carrier and Wei, arXiv:cond-mat/0403409), while its gaps are usually too narrow, and its spin splittings have had only one test against measurement (Sakano et al., arXiv:1205.3005)."}, "notes": ["The bands, and so the gap, were made self-consistent with spin–orbit coupling, with no atom moved.", "The crystal has an inversion, which with time reversal keeps every level twofold, so no band's spins are split.", "Coordinates of k are in the reciprocal axes of the conventional cell.", "The remaining notes are on the crystal's structure and ground state.", "Without spin–orbit coupling, the gap in r²SCAN+rVV10 of a halide of Tl or Pb is typically about 10% too narrow.", "With spin–orbit coupling a gap in r²SCAN+rVV10 is usually too narrow, so it needn't be nearer the real one than the gap without."], "values": {"r²SCAN_gap_without_the_coupling_eV": 2.96, "r²SCAN_gap_with_the_coupling_eV": 2.2, "valence_top_at": "zone-boundary point k = (0.5, 0, 0)", "conduction_bottom_at": "Γ", "valence_spin_splitting_meV": 0, "valence_spin_splitting_coefficient_α_eV_Å": 0, "conduction_spin_splitting_meV": 0, "conduction_spin_splitting_coefficient_α_eV_Å": 0}, "structure": {"cell": {"a": 13.141, "b": 7.849, "c": 8.458, "beta": 109.22}, "sites": [["N", "4e", 0.1955, 0.0199, 0.5238], ["H", "4e", 0.128, -0.0258, 0.5456], ["H", "4e", 0.1832, 0.48, 0.8968], ["H", "4e", 0.2063, 0.1459, 0.5632], ["H", "4e", 0.2696, 0.7178, 0.0856], ["H", "4e", 0.3222, 0.6376, 0.3872], ["H", "4e", 0.333, 0.0788, 0.8342], ["H", "4e", 0.399, 0.1004, 0.5615], ["H", "4e", 0.4203, 0.6058, -0.0079], ["H", "4e", 0.4812, 0.709, 0.2914], ["H", "4e", 0.4788, 0.5048, 0.6558], ["Pb", "2a", 0, 0, 0], ["C", "4e", 0.2914, 0.5844, 0.1137], ["C", "4e", 0.3445, 0.5529, 0.302], ["C", "4e", 0.3975, 0.536, 0.0866], ["C", "4e", 0.4544, 0.5766, 0.2742], ["Br", "4e", 0.0476, 0.6902, 0.2222], ["Br", "4e", 0.2358, 0.0766, 0.155]], "relaxed_in": "r²SCAN+rVV10", "starting_structure": "a measured one from the Crystallography Open Database"}, "ground_state": {"method": "r²SCAN+rVV10", "program": "dft", "energy_above_hull_meV_per_atom": 111, "magnetic_order": "none"}, "notes_on_the_results": {"notes": ["Without the coupling, neither edge is a threefold level that lies clear of the other bands, so no split-off energy is given."]}, "run_times": {"this_property": ["r²SCAN single point, 2 runs (70 atoms): 10 s (12 k-points) and 22 s (60 k-points) on 16 vCPUs (AMD EPYC).", "r²SCAN single point with band energies, 2 runs (70 atoms, 12 k-points): 17 s (bands at 22 k-points) and 70 s (bands at 59 k-points) on 16 vCPUs.", "r²SCAN+SOC single point with band energies (70 atoms, 12 k-points, with a search for the band edges over many further k-points): 42 s on 16 vCPUs (AMD EPYC).", "Together these used 43 vCPU-minutes."]}}